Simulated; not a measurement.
{"formula": "Cu3Ni(OH)6Br2", "space_group": "R-3m", "property": "band gap", "method": {"name": "HSE06, without phonons or spin–orbit coupling", "program": "dft", "known_error": "In our tests on 44 magnetic insulators of 3d metals, HSE06 missed the measured gap, mostly an edge of absorption, by 0.7 eV on average, and was usually too wide."}, "notes": ["Whether the gap is direct is judged in the zone of the magnetic cell, which is twice as large as the crystal's primitive cell and folds its bands.", "Excitations within a partly filled d shell can absorb light far below this gap.", "The remaining notes are on the crystal's structure and ground state.", "A non-collinear magnetic order, of which none was calculated, may be lower.", "r²SCAN+U can choose the wrong magnetic order, or give one to a crystal that really has none."], "caution": "The crystal's structure or ground state is in some doubt; see the notes after the results.", "values": {"band_gap_eV": 3.34, "gap_type": "indirect", "least_direct_gap_eV": 3.42, "sizes_of_the_largest_moments_within_atomic_spheres_μB": {"Ni": 1.73, "Cu": 0.77}}, "structure": {"cell": {"a": 6.983, "c": 13.986}, "sites": [["Cu", "9d", 0.5, 0, 0.5], ["Ni", "3a", 0, 0, 0], ["O", "18h", 0.1225, 0.8775, 0.1068], ["H", "18h", 0.1366, 0.8634, 0.5872], ["Br", "6c", 0, 0, 0.3126]], "relaxed_in": "r²SCAN+U (U = 2.4 eV on Ni)", "starting_structure": "a calculated one from the Open Quantum Materials Database"}, "ground_state": {"method": "r²SCAN+U", "program": "dft", "energy_above_hull_meV_per_atom": 0, "band_gap_eV": 1.16, "magnetic_order": "antiferromagnetic"}, "notes_on_the_results": {"notes": ["The remaining notes are on the crystal's structure and ground state.", "In its magnetic order, a distortion strains the crystal by up to 0.2% and shifts atoms by up to 0.02 Å, which is averaged out in the structure that is given."]}, "run_times": {"this_property": ["HSE06 single point with band energies (36 atoms, 24 k-points, bands at 6 k-points, spin-polarised): 6.2 min on 16 vCPUs (Intel Xeon)."]}}